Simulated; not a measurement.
{"formula": "C6H8CdCl2N2", "space_group": "P2_1/m", "property": "vacancy", "of": {"defect": "Cd vacancy", "charge": 0}, "method": {"name": "r²SCAN+rVV10 supercell, relaxed in a fixed cell", "program": "dft", "known_error": "In 25 pure metals the vacancy's energy was 0.3 eV from the measured one on average and up to 1.1 eV off, and five vacancies other than O's in compounds with a gap were 0.2 to 1.1 eV too low; no alloy or metallic compound was checked, and of magnetic compounds only two oxides, whose O vacancies were 0.3 and 0.9 eV too high."}, "notes": ["It is in a supercell of 76 atoms that repeats every 9.7 Å.", "In the compound the chemical potential of Cd is at most its element's, and wherever it is lower, the vacancy costs less by as much.", "Only the neutral defect was calculated, though in a crystal with a gap a charged one may cost less.", "The remaining notes are on the crystal's structure and ground state.", "The gap in r²SCAN+rVV10 is typically 20 to 30% too narrow, by our tests."], "caution": "Some of these results are doubtful; see the notes after them.", "values": {"formation_energy_with_its_atom_put_in_its_element_eV": 3.19, "the_same_with_no_atom_moved_eV": 4.83, "element_as": "hcp Cd (space group P6_3/mmc)", "change_of_net_moment_muB": 2.0}, "structure": {"cell": {"a": 6.062, "b": 7.517, "c": 9.954, "beta": 107.63}, "sites": [["N", "4f", 0.3421, 0.0587, 0.1892], ["H", "4f", 0.1741, 0.0848, 0.6068], ["H", "4f", 0.2546, 0.5779, 0.4105], ["H", "4f", 0.4015, 0.5655, 0.2211], ["H", "4f", 0.459, 0.1149, 0.1467], ["Cd", "2a", 0, 0, 0], ["C", "4f", 0.2119, 0.1576, 0.5224], ["C", "4f", 0.2573, 0.0663, 0.4125], ["C", "4f", 0.3074, 0.1568, 0.3034], ["Cl", "2e", 0.1135, 0.25, 0.8499], ["Cl", "2e", 0.7607, 0.25, 0.0827]], "relaxed_in": "r²SCAN+rVV10", "starting_structure": "a measured one from the Crystallography Open Database"}, "ground_state": {"method": "r²SCAN+rVV10", "program": "dft", "energy_above_hull_meV_per_atom": 137, "magnetic_order": "none"}, "notes_on_the_results": {"notes": ["In the unrelaxed cell, electrons or holes crowd the bands, for which our own rough estimate has taken 0.15 eV off. Without such corrections, relaxing gains 1.79 eV.", "Relaxing moves the nearest atoms: 2 N by 0.39 Å inwards; 4 Cl by 0.05 to 0.28 Å outwards; 4 H by 0.89 to 1.02 Å inwards. The distances that shorten by 0.4 Å or more, to under 3.6 Å, are 2 Cl–H from 3.22 to 2.34 Å, 2 Cd–H from 3.97 to 3.29 Å, 2 Cl–H from 3.20 to 2.55 Å, 2 Cl–H from 3.51 to 3.03 Å, 2 Cl–H from 4.21 to 3.44 Å, 2 H–H from 5.40 to 3.32 Å and 3 more, which may include new bonds.", "The crystal's gap in r²SCAN+rVV10 is 3.44 eV, and the vacancy leaves 2.0 empty states in it, about 0.4 eV above the valence band.", "Many real oxides, nitrides and halides trap a hole on one or two anions beside a cation's vacancy, and a functional without exact exchange tends to spread it. So such a vacancy's empty levels may lie much deeper in the gap, and nothing here shows that it is a shallow acceptor.", "A learned potential (PET-OMat) gave DFT its first guess, and found no other low minimum by pushing the atoms around this vacancy. From the undistorted crystal, DFT reached the same energy. Four further starting structures for DFT had a new bond between two of the vacancy's anions. Those gave no clearly lower form."]}, "run_times": {"this_property": ["The learned potential PET-OMat, relaxations of a supercell with a vacancy (75 atoms, 1 defect position): 4.1 min on 16 vCPUs (AMD EPYC).", "r²SCAN+rVV10 relaxation in a fixed cell, 13 runs (8 k-points): from 17 s (76 atoms, 6 steps) to 66 s (75 atoms, 15 steps) on 16 vCPUs (AMD EPYC), summing to 9.8 min.", "r²SCAN+rVV10 single point, 27 runs: from 10 s (38 atoms, 36 k-points) to 30 s (75 atoms, 8 k-points, spin-polarised) on 16 vCPUs (AMD EPYC), summing to 11 min.", "r²SCAN+rVV10 single point (38 atoms, 16 k-points): 14 s on 4 vCPUs (AMD EPYC).", "Together these used 6.5 vCPU-hours.", "Its runs, timed or not, include those on the perfect crystal, but not any shared ones behind its element's energy."]}}